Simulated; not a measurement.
{"formula": "Ca2FeSbO6", "space_group": "P2_1/c", "property": "surface energy and band edges", "of": {"face": "(1 0 -1)", "termination": "2 O, with O at 0.61 Å beneath it as cut"}, "method": {"name": "r²SCAN+U (U = 2.5 eV on Fe) on a slab, with HSE06 for the band edges that are marked so", "program": "dft", "known_error": "Magnets with a gap are untested, and on ten faces of other crystals ionisation energies were on average 0.8 eV too low in r²SCAN and 0.4 eV off in HSE06, and up to 1.7 and 1.1 too low. No slab in those tests had a U."}, "notes": ["The slab was started in the crystal's magnetic order, and no other was tried at the face.", "The band edges are the crystal's own, and leave out the face's states in the gap.", "The moments are sizes, for each element's outermost atoms, however deep those lie. Each is within a sphere whose radius is about 0.4 of its atom's shortest bond, so a change in that bond at the face changes the value by that alone.", "The cut breaks 13.9 Ca–O (2.33 to 2.59 Å), 4.6 Fe–O (2.03 Å) and 4.6 Sb–O (1.99 Å) bonds per nm², for the two new faces together.", "With a U, the d or f electrons at a face may have several states, and no other was sought.", "The slab is bare and stoichiometric. A learned potential (PET-OMat) chose its cut and starting positions, from which r²SCAN+U relaxed it, with its middle held. A reconstruction may have been missed.", "The values leave out spin–orbit coupling.", "The remaining notes are on the crystal's structure and ground state.", "In our tests on oxides, the gap in r²SCAN with a U missed measured ones by 0.5 eV on average, and was about as often too wide as too narrow.", "r²SCAN+U can choose the wrong magnetic order, or give one to a crystal that really has none."], "values": {"surface_energy_J_per_m2": 1.39, "ionisation_energy_eV": 6.27, "electron_affinity_eV": 3.72, "ionisation_energy_hse06_eV": 6.88, "electron_affinity_hse06_eV": 3.37, "gap_at_face_eV": 2.13, "filled_surface_states_above_valence_top_eV": 0.28, "empty_surface_states_below_conduction_bottom_eV": 0.14, "tensile_surface_stress_averaged_over_directions_N_per_m": 2.2, "outer_atoms_move_out_from_slab_middle_A": {"O": -0.19}, "moment_within_spheres_of_topmost_atoms_μB": {"Fe": 3.68}, "their_moment_within_spheres_in_the_crystal_μB": {"Fe": 4.02}}, "structure": {"cell": {"a": 5.429, "b": 5.559, "c": 9.442, "beta": 124.93}, "sites": [["Ca", "4e", 0.2373, 0.0496, 0.7494], ["Fe", "2a", 0, 0, 0], ["Sb", "2d", 0.5, 0, 0.5], ["O", "4e", 0.1593, 0.2024, 0.4534], ["O", "4e", 0.2522, 0.7082, 0.4518], ["O", "4e", 0.3433, 0.0284, 0.2525]], "relaxed_in": "r²SCAN+U (U = 2.5 eV on Fe)", "starting_structure": "a calculated one from the Materials Project", "slab": {"atoms": 120, "thickness_A": 16.3, "surface_cell": {"a": 7.74, "b": 11.12, "gamma": 90.0}}}, "ground_state": {"method": "r²SCAN+U", "program": "dft", "energy_above_hull_meV_per_atom": 0, "magnetic_order": "antiferromagnetic"}, "run_times": {"this_property": ["The learned potential PET-OMat, first guess at the structure, which DFT may not use (40 atoms): 11 s on 4 vCPUs (AMD EPYC).", "The learned potential PET-OMat, screening and relaxations of candidate slabs, 5 runs: from 87 s (at most 96 atoms, 1 face) to 15 min (at most 200 atoms, 8 faces) on 16 vCPUs (AMD EPYC), summing to 27 min.", "r²SCAN+U relaxation in a fixed cell, 6 runs (spin-polarised, cell with vacuum): from 73 s (80 atoms, 6 k-points, 5 steps) to 4.5 min (120 atoms, 9 k-points, 5 steps) on 16 vCPUs (AMD EPYC), summing to 16 min.", "r²SCAN+U single point, 13 runs (spin-polarised): from 18 s (40 atoms, 30 k-points) to 2.3 min (120 atoms, 9 k-points, cell with vacuum) on 16 vCPUs (AMD EPYC), summing to 14 min.", "r²SCAN+U single point with band energies, 4 runs (spin-polarised): from 16 s (40 atoms, 16 k-points, bands at 1 k-point) to 8.1 min (120 atoms, 6 k-points, bands at 17 k-points, cell with vacuum) on 16 vCPUs (AMD EPYC), summing to 22 min.", "HSE06 single point (40 atoms, 16 k-points, spin-polarised): 48 s on 32 vCPUs (AMD EPYC).", "HSE06 single point, 3 runs (80 atoms, 4 k-points, spin-polarised, cell with vacuum): 3.4 to 5.2 min each on 16 vCPUs (AMD EPYC), summing to 13 min.", "Together these used 25 vCPU-hours.", "These runs were for 3 cuts of its faces together."]}}